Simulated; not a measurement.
{"property": "formation energy and charge levels of a defect in a 2D semiconductor or insulator", "host": "monolayer WS₂ (2H)", "formula": "WS2", "defect": "Cr on a site of S", "symbol": "Cr_S", "series": ["Atoms on a site of S, in monolayer WS₂, with what is put in changing", "Monolayers with Cr on the site of an anion, with the host changing"], "method": "Plane-wave PAW DFT in our DFT code, on a free-standing monolayer that repeats only in its plane, with no symmetry and no vibrations. r²SCAN+rVV10 made 107 rough relaxations in a cell of 48 sites at one k-point, from different sites, remade bonds, random moves and net spins, and from the lowest neutral shapes among 120 relaxations in the learned potential PET-MAD and in another. r²SCAN+rVV10 relaxed the lowest few at each charge in the main cell of 108 sites at Γ, and HSE06, which has no dispersion here, relaxed the lowest few of those, and each charge's shape at the next. r²SCAN+rVV10 also tried HSE06's lowest. rev-vdW-DF2 relaxed only r²SCAN+rVV10's lowest, or failing that HSE06's. Each of these three functionals has its own lattice, which is held. Forces were brought under 0.025 eV/Å. The charges from −2 to +2 were tried. The screened hybrid is a single point on HSE06's structure. It is r²SCAN with a share of exact exchange that follows the sheet's calculated screening, from 7% at short range to 100% at long range. Spin–orbit coupling is only in the values that name it, which are single points with any moment along the normal. Each listed charge's lowest state in the main cell was tested by our DFT code's search for lower electronic states. A charged cell is corrected to a lone defect by our own form of the dielectric-slab correction (after Komsa and others, Phys. Rev. X 4, 031044), with r²SCAN+rVV10's static polarisabilities and the far atoms' potentials.", "lab_check_and_known_error": "This kind missed its lab check for levels, sites and ionisation energies, and passed it for the type of doping. The levels were measured by tunnelling in Mo and W dichalcogenides on substrates, while these sheets are free, and are themselves uncertain by 0.1 to 0.35 eV. With spin–orbit shifts added, HSE06's one-electron levels missed 21 measured depths by 0.30 eV on average (14% of the gap, against a mark of 10%), mostly by being shallower, and ordered 87% of clearly different pairs rightly. Its charge transition levels missed 12 by 0.29 eV (15%), the screened hybrid's by 0.27 (14%), and both ordered only 55% rightly. HSE06 had the measured type of doping in 24 of 26 cases, and the site, shape or spin in 10 of 14, some of them measured on thicker crystals, and two hosts' ionisation energies missed by 3% on average. Before doubtful measurements were set aside those were 25 of 29, 10 of 15 and, for three hosts, 6%. No formation energy was checked against a measurement. In r²SCAN+rVV10, and mostly in Mo and W dichalcogenides, a cell about twice as large moved formation energies and levels by 0.02 eV on average (under 1% of the mean energy or gap), though a shallow carrier's can move by 0.2. In that functional VASP repeated 49 formation energies to 0.02 eV on average (0.7% of their mean size), and 99 levels to under 0.01 eV (0.3% of the gap). In 59 cases from across this kind, a search with three times the starts found an HSE06 state that was over 0.1 eV lower (4% of a typical gap) at 10 of 195 charges, by up to 0.85 eV, though at none in a Mo or W dichalcogenide.", "definitions": "A defect counts as named while its guests stay near their sites and no other atom leaves its own by most of a bond. Other defects of the same atoms, such as swaps, weren't searched in full. Charge transition levels are thermodynamic, between the lowest shapes and spins found at each charge, and include the weakly screened energy of charging a sheet in vacuum. Of the band gaps, only the screened hybrid's and G₀W₀'s have that energy too, so a level just beyond another method's edge (a negative depth) can be inside a free sheet's gap. The screened hybrid's depths can be a few tenths of an eV too large, as its gap is mostly wider than G₀W₀'s and lacks spin–orbit coupling. A substrate or a dielectric would narrow the gap, and make donors and acceptors shallower. A carrier spreads over the cell if its mean weight on the outer half of the atoms is over 60% of that on all. A charge that is only such a carrier isn't counted, and a method that doesn't hold a charge has no value for its levels. A defect that is positive at mid-gap acts as a donor, and one that is negative as an acceptor, while a neutral one may still be a deep trap. There two charges are given where a level lies within 0.1 eV, and a neutral defect's spread carrier counts as given up. The screening length is 2π times the in-plane polarisability. One-electron levels are Kohn–Sham eigenvalues above that method's valence band, aligned by the far atoms with no charge correction. They're among the ten bands on either side of the last filled one, less those that spread over the cell. Without spin or spin–orbit coupling each holds two electrons. HSE06's solid reservoirs have r²SCAN+rVV10's cells, which are scaled to its own minimum unless they hold layers, chains or molecules. In a limit that is rich in one of the host's elements, the monolayer sets the other's, and no further compound is considered. A method in which the monolayer is unstable against its elements has no such limits. Heights count from the bent sheet, and nearest atoms are in Å from the defect's middle, with z along the normal. Moments are Hirshfeld's. A small v is a vacancy.", "notes": ["The functionals differ over magnetic metals, and HSE06 suits them least, so formation energies from metallic Cr are less sure, though the levels don't rest on that. In HSE06, r²SCAN+rVV10 and rev-vdW-DF2 that metal has 3.2, 2.4 and 0.7 μB, and a cohesion of 2.8, 3.7 and 4.3 eV an atom.", "Cr_S(0) has opposed moments in HSE06, which favours them, so it may be a broken-symmetry stand-in for the true spin state. Its largest moment is 4.2 μB there, and 4.1 in r²SCAN+rVV10.", "Cr_S(-1) has opposed moments in HSE06, which favours them, so it may be a broken-symmetry stand-in for the true spin state. Its largest moment is 4.0 μB there, and 3.8 in r²SCAN+rVV10.", "At the charge +2, HSE06 didn't hold a further hole at the defect.", "At the charge -2, HSE06 didn't hold a further electron at the defect."], "host_values": {"lattice_constants_Å": {"HSE06": [3.159], "r²SCAN+rVV10": [3.17], "rev-vdW-DF2": [3.173]}, "bonds_in_HSE06_Å": {"W–S": [2.4]}, "band_gap_eV": {"HSE06": 2.36, "screened hybrid": 2.93, "r²SCAN+rVV10": 1.97, "rev-vdW-DF2": 1.86, "r²SCAN+rVV10 with spin–orbit coupling": 1.71, "G₀W₀ from r²SCAN, on HSE06's structure": 2.7}, "valence_band_from_the_vacuum_eV": {"HSE06": -6.11, "screened hybrid": -6.43, "r²SCAN+rVV10": -5.95, "rev-vdW-DF2": -5.93, "r²SCAN+rVV10 with spin–orbit coupling": -5.72}, "static_screening_length_in_r²SCAN+rVV10_Å": 37.7, "formation_energy_eV_per_formula_unit": {"HSE06": -2.74, "r²SCAN+rVV10": -2.55, "rev-vdW-DF2": -2.49}}, "formation_energy_when_neutral_eV": {"from bcc Cr and α-S": {"HSE06": 3.67, "r²SCAN+rVV10": 4.17, "rev-vdW-DF2": 4.58}, "on the two limits": "They are lower bounds, since a guest's own compounds with the host's elements may form first, which can raise them by several eV.", "W-rich, with Cr from bcc Cr": {"HSE06": 2.29, "r²SCAN+rVV10": 2.89, "rev-vdW-DF2": 3.33}, "S-rich, with Cr from bcc Cr": {"HSE06": 3.67, "r²SCAN+rVV10": 4.17, "rev-vdW-DF2": 4.58}}, "charge_with_the_Fermi_level_at_mid_gap": {"HSE06": "0", "screened hybrid": "0", "r²SCAN+rVV10": "0", "rev-vdW-DF2": "0"}, "charges_stable_within_the_gap": {"HSE06": [1, 0, -1], "screened hybrid": [1, 0, -1]}, "charge_transition_levels": [{"transition": "(+1/0)", "from_the_vacuum_eV": {"HSE06": -5.49, "screened hybrid": -5.57, "r²SCAN+rVV10": -5.61, "rev-vdW-DF2": -5.74, "r²SCAN+rVV10 with spin–orbit coupling": -5.59}, "above_the_valence_band_eV": {"HSE06": 0.62, "screened hybrid": 0.86, "r²SCAN+rVV10": 0.35, "rev-vdW-DF2": 0.19, "r²SCAN+rVV10 with spin–orbit coupling": 0.14}, "below_the_conduction_band_eV": {"HSE06": 1.74, "screened hybrid": 2.06, "r²SCAN+rVV10": 1.63, "rev-vdW-DF2": 1.67, "r²SCAN+rVV10 with spin–orbit coupling": 1.57}}, {"transition": "(0/-1)", "from_the_vacuum_eV": {"HSE06": -4.41, "screened hybrid": -4.47, "r²SCAN+rVV10": -4.5, "rev-vdW-DF2": -4.63, "r²SCAN+rVV10 with spin–orbit coupling": -4.48}, "above_the_valence_band_eV": {"HSE06": 1.71, "screened hybrid": 1.96, "r²SCAN+rVV10": 1.45, "rev-vdW-DF2": 1.3, "r²SCAN+rVV10 with spin–orbit coupling": 1.24}, "below_the_conduction_band_eV": {"HSE06": 0.66, "screened hybrid": 0.96, "r²SCAN+rVV10": 0.52, "rev-vdW-DF2": 0.57, "r²SCAN+rVV10 with spin–orbit coupling": 0.47}}], "agreement_of_the_methods": "HSE06, r²SCAN+rVV10 and rev-vdW-DF2 agree on the sign of the formation energy from the elements, and span 0.91 eV, or 20% of the largest. HSE06, screened hybrid, r²SCAN+rVV10 and rev-vdW-DF2 agree on its charge at mid-gap. From the vacuum, the 4 functionals' (+1/0) levels span 0.25 eV, or 11% of HSE06's gap. From the vacuum, the 4 functionals' (0/-1) levels span 0.22 eV, or 9% of HSE06's gap.", "states": [{"charge": 1, "method": "HSE06", "net_spin_μB": 5, "structure": "One Cr lies 0.69 Å outwards from a site of S, with 3 W at 2.90 Å.", "largest_moments_μB": ["Cr 4.43", "W 0.08", "W 0.08", "W 0.08"], "Bader_charges_e": ["Cr +0.75"], "one_electron_levels_in_the_gap_eV": {"HSE06": ["1.75 (×2): up, empty, 56% on W, 27% on S, 17% on Cr", "1.35 (×2): down, empty, 62% on W, 29% on S, 9% on Cr"], "r²SCAN+rVV10 with spin–orbit coupling": ["0.60: empty", "0.71: empty", "1.08: empty", "1.21: empty", "1.64: empty"]}, "charge_correction_eV": 0.88, "nearest_atoms": ["Cr 0.00 0.00 2.18", "W -1.55 0.89 -0.12", "W -0.01 -1.76 -0.12", "W 1.52 0.89 -0.12", "S 1.53 -2.65 1.50", "S 3.06 0.00 1.50", "S 1.52 2.67 1.50", "S -3.09 0.00 1.50", "S -1.56 -2.65 1.50", "S -1.55 2.67 1.50", "S -0.01 0.01 -1.70"]}, {"charge": 0, "method": "HSE06", "net_spin_μB": 4, "structure": "One Cr lies 0.54 Å outwards and 0.22 Å sideways from a site of S, with 3 W at 2.73, 2.84 and 2.86 Å and 1 S at 2.93 Å.", "largest_moments_μB": ["Cr 4.23", "W -0.34"], "Bader_charges_e": ["Cr +0.72"], "one_electron_levels_in_the_gap_eV": {"HSE06": ["2.19 (×2): up, empty, 57% on W, 28% on S, 16% on Cr", "0.66: down, filled, 61% on W, 28% on S, 11% on Cr", "1.69: down, empty, 62% on W, 28% on S, 10% on Cr"], "r²SCAN+rVV10 with spin–orbit coupling": ["0.42: filled", "1.00: empty", "1.51: empty", "1.60: empty"]}, "nearest_atoms": ["Cr 0.00 0.00 2.02", "W -0.22 -1.89 -0.10", "W -1.73 0.70 -0.11", "W 1.43 0.78 -0.17", "S 1.38 2.52 1.48", "S 2.91 -0.13 1.48", "S -1.70 2.50 1.49", "S 1.35 -2.77 1.50", "S -1.74 -2.80 1.51", "S -3.27 -0.17 1.50", "S -0.17 -0.13 -1.70"], "next_states_found": [{"higher_by_eV": {"HSE06": 0.51}, "net_spin_μB": 6, "structure": "One Cr lies 0.70 Å outwards and 0.07 Å sideways from a site of S, with 3 W at 2.86, 2.89 and 3.02 Å."}]}, {"charge": -1, "method": "HSE06", "net_spin_μB": 3, "structure": "One Cr lies 0.41 Å outwards from a site of S, with 3 W at 2.73 Å.", "largest_moments_μB": ["Cr 4.04", "W -0.36", "W -0.36", "W -0.36", "W 0.05", "W 0.05", "W 0.05"], "Bader_charges_e": ["Cr +0.68"], "one_electron_levels_in_the_gap_eV": {"HSE06": ["0.19: up, filled, 40% on W, 30% on Cr, 29% on S", "0.94 (×2): down, filled, 61% on W, 27% on S, 12% on Cr"], "r²SCAN+rVV10 with spin–orbit coupling": ["0.18: filled", "0.24: filled", "0.31: filled", "0.35: filled", "0.68: filled", "0.76: filled"]}, "charge_correction_eV": 0.72, "nearest_atoms": ["Cr 0.00 0.00 1.89", "W 0.00 -1.82 -0.14", "W 1.58 0.91 -0.14", "W -1.57 0.91 -0.14", "S -1.54 2.67 1.49", "S 1.54 -2.67 1.49", "S 3.08 0.00 1.49", "S 1.54 2.67 1.49", "S -3.08 0.00 1.49", "S -1.54 -2.67 1.49", "S 0.00 0.00 -1.68"], "next_states_found": [{"higher_by_eV": {"HSE06": 0.65}, "net_spin_μB": 5, "structure": "One Cr lies 0.55 Å outwards and 0.21 Å sideways from a site of S, with 3 W at 2.76 (×2) and 2.97 Å."}]}], "lowest_neutral_shapes_of_the_search": [{"method": "r²SCAN+rVV10, roughly, in the small cell", "above_the_lowest_eV": 0.0, "net_spin_μB": 4, "structure": "One Cr lies 0.48 Å outwards and 0.25 Å sideways from a site of S, with 3 W at 2.67, 2.80 and 2.83 Å and 1 S at 2.89 Å."}, {"method": "r²SCAN+rVV10, roughly, in the small cell", "above_the_lowest_eV": 2.02, "net_spin_μB": 0, "structure": "One Cr lies 0.22 Å outwards and 0.35 Å sideways from a site of S, with 3 W at 2.50 (×2) and 2.73 Å and 2 S at 2.72 and 2.76 Å."}], "run_times": ["r²SCAN+rVV10 single point in our DFT code (48 atoms): 13 s on 4 vCPUs (AMD EPYC).", "r²SCAN+rVV10 rough relaxations of the search, up to eight in turn, in our DFT code, 26 runs (48 atoms): 38 to 2,186 s each on 4 vCPUs (AMD EPYC, Intel Xeon).", "relaxations with a learned potential, and not DFT (48 atoms): 9 s on one shared H100.", "relaxations with the learned potential PET-MAD, and not DFT (48 atoms): 137 s on 16 vCPUs (AMD EPYC).", "r²SCAN+rVV10 single point in our DFT code, 5 runs (108 atoms): 21 to 159 s each on 16 vCPUs (AMD EPYC, Intel Xeon).", "r²SCAN+rVV10 relaxation in our DFT code, 10 runs (108 atoms): 61 to 270 s each on 16 vCPUs (AMD EPYC, Intel Xeon).", "HSE06 single point in our DFT code (108 atoms): 15 s on one H200.", "HSE06 relaxation in our DFT code, 11 runs (108 atoms): 12 to 19 s each on one H200.", "HSE06 search for a lower electronic state in our DFT code, 3 runs (108 atoms): 29 to 32 s each on one H200.", "r²SCAN+rVV10 search for a lower electronic state in our DFT code, 3 runs (108 atoms): 129 to 340 s each on 16 vCPUs (AMD EPYC, Intel Xeon).", "screened hybrid single point in our DFT code (108 atoms): 20 s on one H200.", "screened hybrid single point with a search for a lower electronic state in our DFT code, 3 runs (108 atoms): 59 to 65 s each on one H200.", "rev-vdW-DF2 single point in our DFT code (108 atoms): 19 s on 16 vCPUs (AMD EPYC).", "rev-vdW-DF2 relaxation with a search for a lower electronic state in our DFT code, 3 runs (108 atoms): 108 to 183 s each on 16 vCPUs (AMD EPYC, Intel Xeon).", "r²SCAN+rVV10 spin–orbit single point in our DFT code (108 atoms): 9 s on one H200.", "r²SCAN+rVV10 spin–orbit single point with a search for a lower electronic state in our DFT code, 3 runs (108 atoms): 23 to 24 s each on one H200."]}